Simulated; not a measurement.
{"formula": "Cu2ZnSiTe2S2", "space_group": "C2", "property": "point defect", "of": {"defect": "Cu vacancy"}, "method": {"name": "HSE06 supercell at one k-point, with the atoms held where r²SCAN left them after a search in PBEsol, and corrected for its size", "program": "VASP 6.6.1, with our DFT code for the band gap and the permittivities, and pydefect 0.10.1 for the correction"}, "notes": ["Charges from +1 to −1 were calculated, in a supercell of 48 atoms whose images lie 10.5 Å apart. There, at one mean-value k-point, away from Γ, VASP relaxed six defect structures with PBEsol, and then, with r²SCAN, the best at each charge that the defect held. A relaxation stops, often at its first step in the second functional, once it is predicted to gain under 4 meV more in the first or 8 meV in the second, and that gain is counted. One that runs out of steps may have up to 50 meV left. The size correction (after Kumagai and Oba) uses a static permittivity of 10.8 to 11.4 by axis.", "A shallow level's depth isn't the hybrid's own, since the model takes its mass and permittivity from the study in r²SCAN.", "The remaining notes are on the crystal's structure and ground state.", "r²SCAN puts Cu's and Ag's filled d levels too high, so such a compound's gap is typically 0.6 to 1.1 eV too narrow, and can close."], "caution": "Some of these results are doubtful; see the notes after them.", "structure": {"cell": {"a": 12.405, "b": 5.602, "c": 5.575, "beta": 115.35}, "sites": [["Cu", "4c", 0.2496, 0, 0.3062], ["Zn", "2a", 0, 0.4745, 0], ["Si", "2b", 0, 0.0402, 0.5], ["Te", "4c", 0.1335, 0.7689, 0.871], ["S", "4c", 0.1192, 0.245, 0.383]], "relaxed_in": "r²SCAN", "starting_structure": "a calculated one from the Open Quantum Materials Database"}, "values": {"host_band_gap_eV": 1.78, "stable_charges": [0, -1], "transition_levels": [{"charges": "0/-1", "above_valence_band_eV": 0.08, "below_conduction_band_eV": 1.7, "kind": "shallow acceptor"}]}, "ground_state": {"method": "r²SCAN", "program": "our DFT code", "energy_above_hull_meV_per_atom": 54, "magnetic_order": "none"}, "notes_on_the_results": {"notes": ["VASP then ran HSE06 on two of the defect's structures and on the perfect cell, with the atoms held. Those are the states that were stable in r²SCAN or might become so, and the hybrid hasn't tested any other charge. The valence-band top is the perfect cell's highest level, moved by r²SCAN's step from its k-point to the true top, and the gap of 1.8 eV is HSE06's by our DFT code. These values leave out spin–orbit coupling, which narrows the ground state's gap by 0.07 eV.", "As the Fermi level rises through the gap, the defect's charge goes from 0 to −1. (0/−1) is shallow: no deeper state of its hole was found, and a hydrogen-like model with a calculated band mass of 0.71 free-electron masses binds it by roughly 0.079 eV. No positive state was found to be stable in the gap.", "Counting from the valence-band top, the study from r²SCAN's energies, in the same gap, has (0/−1) shallow, about 0.079 eV from the valence-band top by a hydrogen-like model.", "At a charge of −1, its 2 nearest S (at first 2.30 Å away) move by under 0.05 Å on average, and its 2 nearest Te (at first 2.57 Å away) move about 0.15 Å inwards.", "In HSE06 some of the charge is in a band at a charge of 0, so that state is left out.", "These further numbers aren't settled. A state at a charge of 0 isn't counted, since some of the charge is in a band. If it is counted, then by HSE06's own states, at 0 and −1, (0/−1) lies 0.16 eV above the valence-band top. The energy of so spread a hole depends on the cell. At its one k-point, the perfect crystal's highest filled level lies 0.14 eV below the valence-band top, and the hole gains up to 0.12 eV by exchange with itself."], "on_the_method": {"known_error": "This sort of defect wasn't checked systematically, but donors' levels deeper than 0.1 eV were 0.3 eV from measured ones on average, and anion vacancies' 0.5 eV."}}, "run_times": {"this_property": ["Our DFT code, r²SCAN single point (8 atoms, 48 k-points): 9 s on 4 vCPUs (Intel Xeon 6975P-C).", "Our DFT code, HSE06 single point with band energies (8 atoms, 100 k-points, bands at 3 k-points): 2.0 min on 16 vCPUs (AMD EPYC).", "Our DFT code, r²SCAN single point with band energies (8 atoms, 135 k-points, bands at 4 k-points): 13 s on 4 vCPUs (AMD EPYC).", "Our DFT code, r²SCAN DFPT Γ-point phonons, permittivity and Born charges with their ground state (8 atoms, 128 k-points, further k-points of its own for the field's response): 2.9 min on 4 vCPUs (AMD EPYC 9R45).", "pydefect, finite-size charge corrections, 6 runs: 2 to 4 s each on 4 vCPUs (Intel Xeon), summing to 18 s.", "Its runs, timed or not, include those on the perfect crystal, and the semilocal search for the defect's structures."]}}